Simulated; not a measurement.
{"formula": "CdAu2Br4", "space_group": "I-42m", "property": "relaxed structure and formation energy", "method": {"name": "r²SCAN+rVV10", "program": "our DFT code"}, "notes": ["A learned potential took the relaxation's first steps, and DFT finished it. No distortion of lower symmetry was looked for, except any that an order of spins or orbitals brings, so the crystal may be unstable against one.", "The values with spin–orbit coupling rest on a further run, with no atom moved. All the others leave it out. In our tests on six compounds, our DFT code and VASP differed by 0.01 eV per atom on average in the coupling's effect on the formation energy.", "The hull is built from a list of measured and predicted phases of these elements, in the same method. Most of those were relaxed by a learned potential and then loosely by DFT, which in a few left the potential's cell as it was.", "In our tests the cohesive energies of 22 transition metals missed by 0.4 eV per atom on average, and a compound carries its elements' errors in proportion.", "The formation energy is relative to hcp Cd, fcc Au and solid Br₂.", "Our list of phases has no other structure of this formula, so none was compared.", "With spin–orbit coupling a gap in r²SCAN+rVV10 is usually too narrow, so it needn't be nearer the real one than the gap without."], "caution": "Some of these results are doubtful; see the notes after them.", "structure": {"cell": {"a": 6.032, "c": 11.344}, "sites": [["Au", "4d", 0, 0.5, 0.25], ["Cd", "2a", 0, 0, 0], ["Br", "8i", 0.2703, 0.2703, 0.1111]], "relaxed_in": "r²SCAN+rVV10", "before_relaxation": {"source": "a guess, made by putting other elements into a structure that a learned potential had relaxed, and scaling its cell", "space_group": "I-42m", "cell": {"a": 6.13, "c": 12.058}, "sites": [["Au", "4d", 0, 0.5, 0.25], ["Cd", "2a", 0, 0, 0], ["Br", "8i", 0.2484, 0.2484, 0.1208]]}}, "values": {"formation_energy_eV_per_atom": -0.283, "energy_above_hull_meV_per_atom": 232, "cohesive_energy_eV_per_atom": 2.41, "band_gap_eV": 0.8, "gap_is_direct": true, "least_direct_gap_eV": 0.8, "density_g_per_cm3": 6.65, "volume_Å3_per_atom": 29.48, "magnetic_order": "none", "formation_energy_with_spin_orbit_eV_per_atom": -0.256, "band_gap_with_spin_orbit_eV": 0.65, "least_direct_gap_with_spin_orbit_eV": 0.65, "dimensions_of_bonding": 3, "is_polar": false, "nearest_neighbours_Å": {"Cd–Br": 2.63, "Au–Br": 2.66}, "neighbours": {"Au": "4 Br at 2.66 Å [AuBr₄ tetrahedron]", "Cd": "4 Br at 2.63 Å [CdBr₄ tetrahedron, angles 103 to 123°]", "Br": "1 Cd at 2.63 Å and 2 Au at 2.66 Å"}, "lowest_mixture_of_other_formulas": [{"formula": "CdBr2", "space_group": "P6_3mc", "share_of_atoms": 0.429, "formation_energy_eV_per_atom": -1.048, "structure_is_from": "the Materials Project"}, {"formula": "AuBr3", "space_group": "P2_1/c", "share_of_atoms": 0.381, "formation_energy_eV_per_atom": -0.172, "structure_is_from": "the Materials Project"}, {"formula": "Au", "share_of_atoms": 0.191}], "energy_above_that_mixture_meV_per_atom": 232}, "notes_on_the_results": {"notes": ["Through its 4 Br, Au shares corners with 4 Au (Au–Br–Au 107°) and 4 Cd. Through its 4 Br, Cd shares corners with 8 Au.", "No moments survive from a start with parallel spins.", "The band gap is direct, at Γ.", "In our tests on compounds of Rh, Ir, Pd, Pt or Au with oxygen or a halogen, so narrow a gap in r²SCAN+rVV10 was typically 45 to 65% narrower than HSE06's, which may itself be too wide."], "on_the_method": {"known_error": "On compounds with a large volume per atom in our tests, it missed measured formation enthalpies by 0.06 eV per atom and volumes by 1.7% on average. Its competing phases and elements may have used any of our builds. Put on one zero, their energies agreed within 0.13 meV per atom in nine of ten, but about one magnetic run in fifty ended in another state."}}, "run_times": {"relaxation_and_ground_state": ["The learned potential PET-MAD, first guess at the structure, which DFT may not use (7 atoms): 14 s on 4 vCPUs (Intel Xeon).", "Our DFT code, r²SCAN+rVV10 single point, 4 runs (7 atoms): from 8 s (6×6×6 k-mesh) to 14 s (75 k-points, spin-polarised) on 4 vCPUs (Intel Xeon), summing to 43 s.", "Our DFT code, r²SCAN+rVV10 relaxation (7 atoms, 5×5×5 k-mesh, 8 steps): 29 s on 4 vCPUs (Intel Xeon).", "Our DFT code, r²SCAN+rVV10 single point with band energies, 2 runs (7 atoms, 5×5×5 k-mesh): 14 s (bands at 3 k-points) and 16 s (bands at 70 k-points) on 4 vCPUs (Intel Xeon).", "Our DFT code, r²SCAN+rVV10+SOC single point with band energies, 2 runs (7 atoms, 75 k-points): 5 s (bands at 7 k-points) and 5 s (with a search for the band edges over many further k-points) on 16 vCPUs (AMD EPYC).", "Together these used 10 vCPU-minutes."]}}